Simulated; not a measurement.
{"title": "Co-reactant's ligand exchange, on α-cristobalite SiO₂(101) with 4.9 single silanols per nm²: first HfCp₂Me₂ binds at O–H and loses Me as CH₄; and in this step H₂O replaces the grafted group's Me with OH, releasing CH₄", "sort": "co-reactant's ligand exchange", "process": "Steps of this sort occur in a co-reactant's half-cycle of atomic layer deposition. These molecules and this surface are one of many combinations that were calculated for comparison, and need not be a working process.", "equation": "O–Hf(C₅H₅)₂Me* + H₂O → O–Hf(C₅H₅)₂(OH)* + CH₄", "notation": "A star marks what is bound to the surface. The atoms before a grafted atom count the surface's hydrogens that its ligands have taken, and it may be bonded to more. Cp is cyclopentadienyl and Me is methyl.", "surface": "α-cristobalite SiO₂(101) with 4.9 single silanols per nm², carrying the product of O–H* + HfCp₂Me₂ → O–Hf(C₅H₅)₂Me* + CH₄. Its Hf atom is bonded to one O of the face's own", "molecules": ["HfCp₂Me₂, bis(cyclopentadienyl)dimethylhafnium", "H₂O, water", "CH₄, methane"], "series": [{"series": "on α-cristobalite SiO₂(101) with 4.9 single silanols per nm²: first M(C₅H₅)₂Me₂ binds at O–H and loses Me as CH₄; and in this step H₂O replaces the grafted group's Me with OH, releasing CH₄", "what_changes": "the central atom M", "here": "Hf"}, {"series": "on α-cristobalite SiO₂(101) with 4.9 single silanols per nm²: first Hf(C₅H₅)₂L₂ binds at O–H and loses L as HL; and in this step H₂O replaces the grafted group's L with OH, releasing HL", "what_changes": "the ligand L", "here": "Me"}], "method": {"slab": "The slab was cut from the bulk crystal, with two sheets of tetrahedra. Its lowest layers are held at the bulk's places, and their cut bonds are capped with H. Its top was annealed with the learned potential PET-MAD-S 1.6, and r²SCAN+rVV10 then chose among several forms. The cell has r²SCAN+rVV10's own lattice constants. For this record DFT relaxed all but the 40 held atoms of the slab's 136 (HfSi₃₂C₁₁H₂₈O₆₄), in a periodic cell of 12.86 by 12.86 Å at 99° (1.63 nm²) that is 27.5 Å high.", "dft": "Plane-wave PAW DFT in our DFT code, with a cutoff of 540 eV (around which the plane waves fade out), the Γ point alone, Gaussian smearing of 0.01 eV and a dipole correction. Each gas is one molecule in a box, at the same cutoff. Structures were converged on r²SCAN+rVV10's own forces, to 0.03 eV/Å unless a doubt says otherwise, by our optimiser, in which a learned potential only chooses the next point. Each energy is then a single point with a search for lower electronic states, magnetic ones included. The values in HSE06-D3(BJ), rev-vdW-DF2, RPBE and ωB97M-V are such single points on r²SCAN+rVV10's structures, and not those methods' own minima or saddles. RPBE has no dispersion term, so can put a state that dispersion binds, as it does a large adsorbed molecule, far too high. The values on a finer k-mesh are single points on the same structures. VASP 6.6.1 repeated r²SCAN+rVV10's single points, with its own PAW datasets and a cutoff of 600 eV.", "search": "Paths were searched with the potential PET-MAD (PET-MAD-S 1.6, learned from r²SCAN without spin), with D3(BJ) added. From 3 choices of reacting atoms it relaxed 225 poses with the bonds half made, tried to climb from 14 of them to saddles, and drove the bonds from 20 other starts, and found 26 paths, repeats included. The choices were of these sorts: at the grafted Hf, with the molecule's hydrogen going straight to the Me; at the grafted Hf, with the molecule's proton passed on by an OH bonded to one Si. A second learned potential made 135 further searches for saddles and relaxed 200 poses of the adsorbed gas. The path that is given began as the second potential's proposal. 6 of the lowest paths were then tried in DFT. The record gives one that runs downhill from the gas if there is one, and otherwise the lowest, preferring those without side reactions. Each saddle has a negative curvature in DFT, and was followed down on both sides. A lower path, or another reaction altogether, may exist. Any barrier between the gas and the path's start wasn't searched for in DFT.", "zero_point_terms": "They are harmonic, from the vibrations of 11 atoms at and around the reacting bonds, with all the others held. Each is for r²SCAN+rVV10's own states, and needn't suit a method whose value is between others.", "warnings": "The optimiser's points go through the program's interface for dynamics, which can warn of a trajectory's energy whenever the search jumps to an unrelated structure. A real change of electronic state at a given structure shows against its single point, and is then listed as a doubt."}, "known_errors": ["This sort of step missed our check against measurements. Against 4 measured apparent activation energies, of silanes with silica's OH and of water with Al–CH₃, with zero-point terms added, r²SCAN+rVV10 was off by 0.27 eV on average (31% of their mean size), and too low in 2. On the same structures the error was 0.26 eV (30%) in HSE06-D3(BJ), 0.28 eV (33%) in rev-vdW-DF2, 0.48 eV (56%) in RPBE. Of 5 differences over 0.3 eV between those cases, r²SCAN+rVV10 had the right sign in 3, and was off by 0.45 eV (55%) on average. One reference was measured in supercritical CO₂, and one is our slope through two measured rates. No barrier of a metal precursor, or on a nitride, was checked. As a rough test of energies, one molecule's ligand exchanges in r²SCAN+rVV10 released this share of a whole cycle's measured heat, which includes the film's condensation: 72% for Al₂O₃.", "In 97 random steps of this kind, searched with one potential, a second search with twice the tries found a path more than 0.1 eV lower, or one with no barrier, in 16, where barriers averaged 0.9 eV. Three slower ones hadn't ended, and neither search can find a mechanism that wasn't among its routes.", "On our structures, mostly of non-metals, VASP's single points repeated 133 of r²SCAN+rVV10's barriers to 0.008 eV on average (1% of their mean size), and 159 reaction energies to 0.012 eV (1%). A finer k-mesh moved such values by under 0.01 eV on average (under 1%), and by 0.17 eV at most.", "Energies are electronic ones, extrapolated to no smearing, with no zero-point, thermal or entropy terms and no spin–orbit coupling. They hold for this slab and coverage, and the slab's size wasn't varied for this case."], "doubts": ["Some of these results are doubtful; see the notes after them."], "reacting_bonds": {"site_and_mechanism": "at the grafted Hf, with the molecule's proton passed on by an OH bonded to one Si", "bonds_to_form": ["Hf112–O137", "H138–O100", "H103–C133"], "bonds_to_break": ["O137–H138", "O100–H103", "Hf112–C133"]}, "outcome": "Two saddles were found on the path.", "values": [{"quantity": "barrier", "definition": "The energy of saddle 2 less that of the path's start. It's the path's largest rise from a minimum to a later saddle.", "eV": null}, {"quantity": "saddle's energy from the gas", "definition": "The energy of saddle 2 less that of the reactants apart. It's negative where the saddle lies below the gas's level.", "eV": null}, {"quantity": "reverse barrier", "definition": "The energy of saddle 2 less that of the path's end. It's the largest such rise on the way back from the path's end.", "eV": {"r²SCAN+rVV10": 2.35, "HSE06-D3(BJ)": 2.36, "rev-vdW-DF2": 2.24, "RPBE": 2.39, "ωB97M-V": 2.43, "r²SCAN+rVV10 on a finer k-mesh": 2.35, "r²SCAN+rVV10 in VASP": 2.36}, "agreement": "The slab's 4 methods with dispersion span 0.19 eV, or 8% of r²SCAN+rVV10's value.", "zero_point_term_to_add_eV": {"r²SCAN+rVV10": -0.02}}, {"quantity": "adsorption energy", "definition": "The energy of the path's start less that of the reactants apart. It's negative where the gas binds, before it reacts. Only places near the reacting sites were searched.", "eV": {"r²SCAN+rVV10": -0.69, "HSE06-D3(BJ)": -0.67, "rev-vdW-DF2": -0.65, "RPBE": -0.32, "ωB97M-V": -0.6, "r²SCAN+rVV10 on a finer k-mesh": -0.69, "r²SCAN+rVV10 in VASP": -0.7}, "agreement": "The slab's 4 methods with dispersion agree on the sign, and span 0.09 eV, or 13% of r²SCAN+rVV10's value. RPBE, without dispersion, has the same sign as r²SCAN+rVV10.", "zero_point_term_to_add_eV": {"r²SCAN+rVV10": 0.13}}, {"quantity": "reaction energy", "definition": "The energy of the products apart less that of the reactants apart. It's negative where the step releases energy. The surface after was relaxed from this path's end, and may not be in its lowest form.", "eV": {"r²SCAN+rVV10": -1.8, "HSE06-D3(BJ)": -1.68, "rev-vdW-DF2": -1.74, "RPBE": -1.76, "ωB97M-V": -1.69, "r²SCAN+rVV10 on a finer k-mesh": -1.8, "r²SCAN+rVV10 in VASP": -1.82}, "agreement": "The slab's 4 methods with dispersion agree on the sign, and span 0.12 eV, or 7% of r²SCAN+rVV10's value. RPBE, without dispersion, has the same sign as r²SCAN+rVV10.", "zero_point_term_to_add_eV": {"r²SCAN+rVV10": 0.04}}, {"quantity": "reaction energy before anything leaves", "definition": "The energy of the path's end less that of the reactants apart.", "eV": {"r²SCAN+rVV10": -2.0, "HSE06-D3(BJ)": -1.89, "rev-vdW-DF2": -1.92, "RPBE": -1.59, "ωB97M-V": -1.91, "r²SCAN+rVV10 on a finer k-mesh": -2.0, "r²SCAN+rVV10 in VASP": -2.02}, "agreement": "The slab's 4 methods with dispersion agree on the sign, and span 0.11 eV, or 6% of r²SCAN+rVV10's value. RPBE, without dispersion, has the same sign as r²SCAN+rVV10.", "zero_point_term_to_add_eV": {"r²SCAN+rVV10": 0.08}}, {"quantity": "desorption energy of what leaves", "definition": "The energy of the products apart less that of the path's end. It includes the surface's relaxation afterwards, and no barrier to it was searched for.", "eV": {"r²SCAN+rVV10": 0.2, "HSE06-D3(BJ)": 0.2, "rev-vdW-DF2": 0.18, "RPBE": -0.17, "ωB97M-V": 0.22, "r²SCAN+rVV10 on a finer k-mesh": 0.2, "r²SCAN+rVV10 in VASP": 0.2}, "agreement": "The slab's 4 methods with dispersion agree on the sign, and span 0.04 eV, or 20% of r²SCAN+rVV10's value. RPBE, without dispersion, has the opposite sign to r²SCAN+rVV10.", "zero_point_term_to_add_eV": {"r²SCAN+rVV10": -0.04}}], "rate_constants": {"about": "log₁₀ of rates in s⁻¹ over one saddle at one site, by harmonic transition-state theory. Each takes its method's energies, and r²SCAN+rVV10's quantum vibrations of the atoms that the zero-point terms cover, with those under 50 cm⁻¹ raised to that. The spread is that of the methods with dispersion. It isn't the whole error, since tunnelling, other paths, anharmonic motion and the other atoms' entropy are left out. None is given where a barrier is too low for the theory, or from a molecule that the method binds by under 3kT. They haven't been checked against measurements, and aren't rates of growth or etching.", "tables": [{"of": "Backwards from the path's end over saddle 2. The molecule can desorb instead, so this doesn't rank gases by how readily they react.", "rates": [{"celsius": 100, "log10_per_second": {"r²SCAN+rVV10": -20.3, "HSE06-D3(BJ)": -20.3, "rev-vdW-DF2": -18.8, "RPBE": null, "ωB97M-V": -21.2}, "spread_in_decades": 2.4}, {"celsius": 200, "log10_per_second": {"r²SCAN+rVV10": -13.7, "HSE06-D3(BJ)": -13.7, "rev-vdW-DF2": -12.5, "RPBE": null, "ωB97M-V": -14.5}, "spread_in_decades": 2.0}, {"celsius": 300, "log10_per_second": {"r²SCAN+rVV10": -9.4, "HSE06-D3(BJ)": -9.5, "rev-vdW-DF2": null, "RPBE": null, "ωB97M-V": -10.1}}, {"celsius": 400, "log10_per_second": {"r²SCAN+rVV10": null, "HSE06-D3(BJ)": null, "rev-vdW-DF2": null, "RPBE": null, "ωB97M-V": -7.0}}]}]}, "notes": ["Where two minima follow each other on the path, the saddle between them wasn't located. They can differ in conformation or in bonding.", "A separate search over sites and conformers found no product of this equation alone that lies more than 0.05 eV below this path's.", "The first search's path had its top at +0.35 eV from the reactants apart in r²SCAN+rVV10, and a saddle at which none of the step's bonds was clearly changing. So the search was repeated from another seed. That gave a path whose saddles and end reach +0.35 eV, and whose last energy, with any further reactions, is -1.80 eV. It was less sound or not clearly better, so this record gives the first. The first's last energy is -1.80 eV."], "states": {"about": "All of these are r²SCAN+rVV10's, unless a key names another method. An atom's number is its place in the cell, and a bonded neighbour is any atom within about 1.3 times the sum of the covalent radii, which at a saddle can be a mere contact. Energies count from the surface before the step, with any arriving gas far away. An imaginary wavenumber is from DFT's curvature along a direction that the optimiser's model gave, so its size is a lower limit. Stiff vibrations are the harmonic ones above 1300 cm⁻¹, of the atoms around the reacting bonds alone. A slab's gap and edges are those of the whole thin slab at its k-points, surface states and underside included, so they aren't the material's own. Where a molecule has no bound empty level, its LUMO is a state of its box. The dipole is the whole cell's, and is positive where its positive end is on top.", "in_order": [{"state": "the surface before the step", "is": "a minimum", "lengths_Å": {"H103–C133": 2.35, "O100–H103": 0.97, "Hf112–C133": 2.26}, "stiff_vibrations_per_cm": [1447, 1458, 2986, 3076, 3083, 3685], "bonded_neighbours_Å": {"O100": "H103 0.97, Si76 1.63", "H103": "O100 0.97", "Hf112": "O98 2.01, 11 C at 2.26 to 2.56", "C133": "H136 1.09, H134 1.09, H135 1.10, Hf112 2.26"}, "bader_charges_e": {"O100": -1.47, "H103": 0.62, "Hf112": 2.28, "C133": -0.45}, "gap_eV": {"r²SCAN+rVV10": 4.19, "HSE06-D3(BJ)": 4.99}, "band_edges_from_the_vacuum_eV": {"r²SCAN+rVV10": {"highest_filled": -5.85, "lowest_empty": -1.66}, "HSE06-D3(BJ)": {"highest_filled": -6.27, "lowest_empty": -1.28}}, "dipole_e_Å": 0.4}, {"state": "the arriving gas", "is": "a molecule of H₂O", "lengths_Å": {"O137–H138": 0.96}, "stiff_vibrations_per_cm": [1642, 3811, 3913], "bonded_neighbours_Å": {"O137": "H138 0.96, H139 0.96", "H138": "O137 0.96"}, "bader_charges_e": {"O137": -1.13, "H138": 0.57}, "homo_lumo_gap_eV": {"r²SCAN+rVV10": 7.22, "HSE06-D3(BJ)": 7.97}}, {"state": "the path's start", "is": "a minimum", "energy_eV": -0.69, "lengths_Å": {"Hf112–O137": 5.62, "H138–O100": 1.7, "H103–C133": 2.14, "O137–H138": 0.99, "O100–H103": 0.98, "Hf112–C133": 2.26}, "bonded_neighbours_Å": {"O100": "H103 0.98, Si76 1.64", "H103": "O100 0.98", "Hf112": "O98 1.98, 11 C at 2.26 to 2.54", "C133": "H136 1.09, H135 1.09, H134 1.10, Hf112 2.26", "O137": "H139 0.96, H138 0.99", "H138": "O137 0.99"}, "bader_charges_e": {"O100": -1.46, "H103": 0.61, "Hf112": 2.29, "C133": -0.46, "O137": -1.21, "H138": 0.64, "sum over the atoms from the gas": 0.02}, "gap_eV": {"r²SCAN+rVV10": 4.17, "HSE06-D3(BJ)": 4.98}, "dipole_e_Å": 0.57}, {"state": "saddle 1", "is": "a saddle", "energy_eV": 0.02, "lengths_Å": {"Hf112–O137": 5.49, "H138–O100": 1.48, "H103–C133": 1.3, "O137–H138": 1.03, "O100–H103": 1.33, "Hf112–C133": 2.41}, "angles_deg": {"H138–O137–Hf112": 67, "C133–Hf112–O137": 30, "O137–H138–O100": 175, "H103–O100–H138": 92, "O100–H103–C133": 171, "Hf112–C133–H103": 161}, "imaginary_wavenumber_per_cm": 845, "bonded_neighbours_Å": {"O100": "Si76 1.60", "H103": "C133 1.30", "Hf112": "O98 1.96, 11 C at 2.41 to 2.54", "C133": "H134 1.08, H136 1.09, H135 1.09, H103 1.30, Hf112 2.41", "O137": "H139 0.96, H138 1.03", "H138": "O137 1.03"}, "bader_charges_e": {"O100": -1.5, "H103": 0.44, "Hf112": 2.31, "C133": -0.52, "O137": -1.23, "H138": 0.66}, "gap_eV": {"r²SCAN+rVV10": 3.85, "HSE06-D3(BJ)": 4.66}, "dipole_e_Å": 0.99}, {"state": "intermediate 1", "is": "a minimum", "energy_eV": -0.17, "lengths_Å": {"Hf112–O137": 5.61, "H138–O100": 1.06, "H103–C133": 1.09, "O137–H138": 1.42, "O100–H103": 2.28, "Hf112–C133": 2.62}, "other_bonds_since_the_reactants": "Hf112–H135 and Hf112–H136 formed"}, {"state": "intermediate 2", "is": "a minimum", "energy_eV": -0.07, "lengths_Å": {"Hf112–O137": 4.92, "H138–O100": 1.49, "H103–C133": 1.09, "O137–H138": 1.03, "O100–H103": 2.79, "Hf112–C133": 2.65}, "other_bonds_since_the_reactants": "Hf112–H135 and Hf112–H136 formed"}, {"state": "saddle 2", "is": "a saddle", "energy_eV": 0.35, "lengths_Å": {"Hf112–O137": 3.34, "H138–O100": 1.35, "H103–C133": 1.09, "O137–H138": 1.09, "O100–H103": 3.15, "Hf112–C133": 2.97}, "angles_deg": {"H138–O137–Hf112": 128, "C133–Hf112–O137": 52, "O137–H138–O100": 176, "H103–O100–H138": 49, "O100–H103–C133": 118, "Hf112–C133–H103": 132}, "imaginary_wavenumber_per_cm": 88, "bonded_neighbours_Å": {"O100": "Si76 1.58", "H103": "C133 1.09", "Hf112": "O98 1.94, 10 C at 2.45 to 2.54", "C133": "H103 1.09, H134 1.09, H135 1.09, H136 1.10", "O137": "H139 0.96, H138 1.09", "H138": "O137 1.09"}, "bader_charges_e": {"O100": -1.57, "H103": 0.07, "Hf112": 2.32, "C133": -0.01, "O137": -1.23, "H138": 0.65}, "gap_eV": {"r²SCAN+rVV10": 3.35, "HSE06-D3(BJ)": 4.36}, "dipole_e_Å": 1.26}, {"state": "the path's end", "is": "a minimum", "energy_eV": -2.0, "lengths_Å": {"Hf112–O137": 2.06, "H138–O100": 0.98, "H103–C133": 1.09, "O137–H138": 1.74, "O100–H103": 4.27, "Hf112–C133": 5.37}, "bonded_neighbours_Å": {"O100": "H138 0.98, Si76 1.62", "H103": "C133 1.09", "Hf112": "O98 1.98, O137 2.06, 10 C at 2.49 to 2.54", "C133": "H103 1.09, H134 1.09, H135 1.09, H136 1.09", "O137": "H139 0.96, Hf112 2.06", "H138": "O100 0.98"}, "bader_charges_e": {"O100": -1.5, "H103": 0.01, "Hf112": 2.41, "C133": 0.01, "O137": -1.25, "H138": 0.65}, "gap_eV": {"r²SCAN+rVV10": 4.12, "HSE06-D3(BJ)": 4.94}, "dipole_e_Å": 0.65}, {"state": "the surface after the step", "is": "a minimum", "lengths_Å": {"Hf112–O137": 2.06, "H138–O100": 0.99, "O137–H138": 1.73}, "stiff_vibrations_per_cm": [3313, 3842], "bonded_neighbours_Å": {"O100": "H138 0.99, Si76 1.62", "Hf112": "O98 1.98, O137 2.06, 10 C at 2.49 to 2.54", "O137": "H139 0.96, Hf112 2.06", "H138": "O100 0.99"}, "bader_charges_e": {"O100": -1.5, "Hf112": 2.41, "O137": -1.25, "H138": 0.65}, "gap_eV": {"r²SCAN+rVV10": 4.14, "HSE06-D3(BJ)": 4.96}, "band_edges_from_the_vacuum_eV": {"r²SCAN+rVV10": {"highest_filled": -5.72, "lowest_empty": -1.58}, "HSE06-D3(BJ)": {"highest_filled": -6.14, "lowest_empty": -1.18}}, "dipole_e_Å": 0.67}, {"state": "the leaving gas", "is": "a molecule of CH₄", "lengths_Å": {"H103–C133": 1.09}, "bonded_neighbours_Å": {"H103": "C133 1.09", "C133": "H136 1.09, H134 1.09, H135 1.09, H103 1.09"}, "bader_charges_e": {"H103": -0.01, "C133": 0.02}, "homo_lumo_gap_eV": {"r²SCAN+rVV10": 9.74, "HSE06-D3(BJ)": 10.18}}]}, "structures": {"about": "Positions in Å of the reacting groups and the atoms that hold them, with the vacuum along +z. The slab is periodic in its plane, so two bonded atoms may be printed a cell apart. The minima and saddles are r²SCAN+rVV10's.", "the path's start": "Si76 -0.45 1.02 12.36; O100 -0.42 1.52 13.92; H103 -0.20 0.79 14.53; Hf112 2.87 -1.81 15.93; C133 1.03 -0.53 15.69; H134 0.31 -1.05 15.04; H135 1.44 0.34 15.18; H136 0.52 -0.22 16.60; O137 0.85 3.40 15.35; H138 0.34 2.73 14.83; H139 0.60 3.26 16.27", "saddle 1": "Si76 -0.44 1.06 12.43; O100 -0.39 1.50 13.96; H103 0.20 0.59 14.72; Hf112 2.81 -1.72 15.87; C133 0.95 -0.27 15.34; H134 0.54 -1.14 14.84; H135 1.83 0.23 14.93; H136 0.71 -0.12 16.39; O137 0.76 3.33 15.24; H138 0.24 2.61 14.71; H139 0.49 3.22 16.15", "saddle 2": "Si76 -0.43 1.14 12.40; O100 -0.36 1.94 13.76; H103 -0.77 0.05 16.25; Hf112 2.40 -1.97 15.88; C133 -0.37 -0.96 16.19; H134 -1.10 -1.71 16.49; H135 -0.07 -1.12 15.15; H136 0.46 -0.99 16.91; O137 1.29 1.14 15.37; H138 0.52 1.48 14.67; H139 1.19 1.73 16.13", "the path's end": "Si76 -0.44 1.06 12.38; O100 -0.25 1.70 13.86; H103 -3.69 -0.05 15.69; Hf112 2.59 -1.27 15.84; C133 -2.73 -0.54 15.53; H134 -2.63 -1.39 16.21; H135 -2.68 -0.89 14.50; H136 -1.92 0.17 15.71; O137 1.53 0.47 15.51; H138 0.31 1.18 14.48; H139 1.47 1.09 16.24"}, "notes_on_the_results": {"doubts": ["At saddle 2 none of the step's own bonds is clearly forming or breaking: each is either well beyond a bond's length or little changed by the unstable mode, in which H139 moves most. So it's either a very loose saddle or that of another motion on the way, such as a group's turning. Values that rest on it are this path's, and a better path may lie lower."]}, "run_times": ["search for the lowest product with the learned potential PET-MAD and D3(BJ), 2 runs (139 to 141 atoms): 693 to 706 s each on 16 vCPUs (AMD EPYC).", "first guesses at the step's saddles with the learned potential PET-MAD and D3(BJ), 3 runs (139 to 141 atoms): 417 to 456 s each on 16 vCPUs (Intel Xeon).", "relaxations with a learned potential, and not DFT, 4 runs (134 to 139 atoms): 24 to 55 s each on one shared H100.", "checks of the proposed structures with the learned potential PET-MAD and D3(BJ), 4 runs (139 to 141 atoms): 54 to 446 s each on 8 vCPUs (AMD EPYC).", "r²SCAN+rVV10 relaxation in our DFT code, with the learned potential PET-MAD choosing the steps, 20 runs (112 to 139 atoms): 32 to 469 s each on 16 vCPUs (AMD EPYC, AMD EPYC 9755, Intel Xeon).", "r²SCAN+rVV10 single point in our DFT code, with a search for lower electronic states, 32 runs (112 to 139 atoms): 43 to 278 s each on 16 vCPUs (AMD EPYC, Intel Xeon, Intel Xeon 6975P-C).", "r²SCAN+rVV10 relaxation of a molecule in our DFT code, with the learned potential PET-MAD choosing the steps (29 atoms): 168 s on 16 vCPUs (Intel Xeon).", "r²SCAN+rVV10 single point of a molecule in our DFT code, with a search for lower electronic states (29 atoms): 72 s on 16 vCPUs (Intel Xeon 6975P-C).", "search for the step's paths with the learned potential PET-MAD and D3(BJ), 2 runs (139 atoms): 6,343 to 10,632 s each on 16 vCPUs (AMD EPYC).", "searches for saddles and their ends with a learned potential, and not DFT, 6 runs (139 atoms): 6 to 301 s each on one shared H100.", "r²SCAN+rVV10 relaxation of a molecule in our DFT code, with the learned potential PET-MAD choosing the steps, 4 runs (3 to 5 atoms): 12 to 51 s each on 8 vCPUs (AMD EPYC, Intel Xeon).", "r²SCAN+rVV10 single point of a molecule in our DFT code, with a search for lower electronic states, 7 runs (3 to 5 atoms): 15 to 68 s each on 8 vCPUs (AMD EPYC, Intel Xeon).", "r²SCAN+rVV10 search for saddles and their ends in our DFT code, with the learned potential PET-MAD choosing the steps, 2 runs (139 atoms): 1,894 to 6,787 s each on 16 vCPUs (Intel Xeon).", "rev-vdW-DF2 single point of a molecule in our DFT code, with a search for lower electronic states, 3 runs (3 to 5 atoms): 10 to 18 s each on 8 vCPUs (AMD EPYC).", "RPBE single point of a molecule in our DFT code, with a search for lower electronic states, 3 runs (3 to 5 atoms): 6 to 10 s each on 8 vCPUs (AMD EPYC).", "HSE06-D3(BJ) single point of a molecule in our DFT code, with a search for lower electronic states, 3 runs (3 to 5 atoms): 11 to 17 s each on 8 vCPUs (AMD EPYC).", "ωB97M-V single point of a molecule in our DFT code, with a search for lower electronic states, 3 runs (3 to 5 atoms): 29 to 52 s each on 8 vCPUs (AMD EPYC).", "rev-vdW-DF2 single point in our DFT code, with a search for lower electronic states (136 atoms): 52 s on 16 vCPUs (AMD EPYC).", "RPBE single point in our DFT code, with a search for lower electronic states (136 atoms): 63 s on 16 vCPUs (Intel Xeon).", "HSE06-D3(BJ) single point in our DFT code, with a search for lower electronic states (136 atoms): 324 s on 16 vCPUs (Intel Xeon 6975P-C).", "ωB97M-V single point in our DFT code, with a search for lower electronic states (136 atoms): 1,038 s on 16 vCPUs (Intel Xeon).", "rev-vdW-DF2 single points on 5 structures in our DFT code, with a search for lower electronic states, 2 runs (139 atoms): 245 to 423 s each on 16 vCPUs (AMD EPYC, Intel Xeon 6975P-C).", "RPBE single points on 5 structures in our DFT code, with a search for lower electronic states, 2 runs (139 atoms): 275 to 516 s each on 16 vCPUs (AMD EPYC, Intel Xeon).", "HSE06-D3(BJ) single points on 5 structures in our DFT code, with a search for lower electronic states, 2 runs (139 atoms): 69 to 80 s each on one H100.", "ωB97M-V single points on 5 structures in our DFT code, with a search for lower electronic states (139 atoms): 8,533 s on 16 vCPUs (Intel Xeon).", "r²SCAN+rVV10 single points on 5 structures in our DFT code, with a search for lower electronic states, 2 runs (139 atoms): 914 to 1,731 s each on 16 vCPUs (AMD EPYC, Intel Xeon).", "r²SCAN+rVV10 force constants by finite differences in our DFT code, 11 runs (134 to 139 atoms): 296 to 1,035 s each on 16 vCPUs (AMD EPYC, Intel Xeon, Intel Xeon 6975P-C).", "r²SCAN+rVV10 force constants by finite differences in our DFT code, 3 runs (3 to 5 atoms): 35 to 98 s each on 8 vCPUs (AMD EPYC).", "ωB97M-V single points on 5 structures in our DFT code, with a search for lower electronic states (139 atoms): 199 s on one H100."]}